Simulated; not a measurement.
{"formula": "Cs4NpBr7", "space_group": "C2/m", "property": "relaxed structure and formation energy", "method": {"name": "r²SCAN+rVV10", "program": "dft", "known_error": "On compounds of Pa to Cm in our tests, with or without rVV10, it missed over 50 measured formation enthalpies by 0.07 to 0.08 eV per atom and 147 volumes by 2.2% on average."}, "notes": ["A learned potential took the relaxation's first steps, and DFT finished it. No distortion of lower symmetry was looked for, except any that an order of spins or orbitals brings, so the crystal may be unstable against one.", "The values with spin–orbit coupling rest on a further run, with no atom moved and the spins started along c. All the others leave it out. With Pa to Cm we haven't tested the coupling's effect on the formation energy against measurement, and it can differ much between functionals and between programs.", "The hull is built from a list of measured and predicted phases of these elements, in the same method. Most of those were relaxed by a learned potential and then loosely by DFT, which in a few left the potential's cell as it was.", "In our tests the cohesive energies of Th to Cm missed by up to 1 eV per atom.", "A label such as Cs1 counts that element's sites, in the structure's order.", "The formation energy is relative to bcc Cs, α-Np and solid Br₂.", "Our list of phases has no other structure of this formula, so none was compared.", "A partly filled 5f shell has several states in r²SCAN, and a calculation can end in one that is up to 0.1 eV per atom above the lowest, with another gap and another ranking of the magnetic orders.", "The moments on neptunium are the spins alone, without the orbital moment, which opposes the spin and is usually as large or larger. The real moments on neptunium, and their order, may be quite different, or they may vanish.", "Neptunium has no stable isotope, so this crystal is radioactive.", "With spin–orbit coupling a gap in r²SCAN+rVV10 is usually too narrow, so it needn't be nearer the real one than the gap without.", "r²SCAN+rVV10 can choose the wrong magnetic order, or give one to a crystal that really has none."], "caution": "Some of these results are doubtful; see the notes after them.", "values": {"formation_energy_eV_per_atom": -1.985, "energy_above_hull_meV_per_atom": 66, "cohesive_energy_eV_per_atom": 3.52, "band_gap_eV": 1.72, "gap_is_direct": false, "least_direct_gap_eV": 1.79, "density_g_per_cm3": 4.23, "volume_Å3_per_atom": 43.47, "magnetic_order": "ferromagnetic", "kind_of_order_is_decided_in_this_method": false, "net_moment_μB_per_formula_unit": 4.0, "formation_energy_with_spin_orbit_eV_per_atom": -1.963, "band_gap_with_spin_orbit_eV": 1.59, "dimensions_of_bonding": 3, "is_polar": false, "nearest_neighbours_Å": {"Np–Br": 2.84, "Cs–Br": 3.47}, "neighbours": {"Cs1": "9 Br at 3.51 to 4.33 Å", "Cs2": "8 Br at 3.47 to 3.96 Å", "Np": "6 Br (2 at 2.84, 2 at 2.87 and 2 at 2.93 Å) [NpBr₆ octahedron, angles 86 to 94°]", "Br1": "2 Np at 2.93 Å (180° apart) and 4 Cs (2 at 3.75 and 2 at 3.84 Å)", "Br2": "1 Np at 2.84 Å and 5 Cs (2 at 3.81, 2 at 3.83 and 1 at 3.90 Å)", "Br3": "1 Np at 2.87 Å and 5 Cs (1 at 3.73, 2 at 3.96 and 2 at 4.33 Å)", "Br4": "5 Cs at 3.47 to 3.62 Å"}, "lowest_mixture_of_other_formulas": [{"formula": "Cs2NpBr5", "space_group": "Pnma", "share_of_atoms": 0.667, "formation_energy_eV_per_atom": -2.046, "structure_is_by_analogy": true}, {"formula": "CsBr", "space_group": "Pm-3m", "share_of_atoms": 0.333, "formation_energy_eV_per_atom": -2.06, "structure_is_from": "the Materials Project"}], "energy_above_that_mixture_meV_per_atom": 66}, "structure": {"cell": {"a": 17.86, "b": 5.863, "c": 12.027, "beta": 124.05}, "sites": [["Cs", "4i", 0.2687, 0, 0.6621], ["Cs", "4i", 0.4239, 0, 0.2343], ["Np", "2a", 0, 0, 0], ["Br", "2b", 0, 0.5, 0], ["Br", "4i", 0.0772, 0, 0.2804], ["Br", "4i", 0.172, 0, 0.0334], ["Br", "4i", 0.3608, 0, 0.4597]], "relaxed_in": "r²SCAN+rVV10", "before_relaxation": {"source": "a calculated one from the Alexandria database", "space_group": "C2/m", "cell": {"a": 18.325, "b": 5.904, "c": 12.527, "beta": 123.18}, "sites": [["Cs", "4i", 0.2713, 0, 0.6618], ["Cs", "4i", 0.4266, 0, 0.2419], ["Np", "2a", 0, 0, 0], ["Br", "2b", 0, 0.5, 0], ["Br", "4i", 0.0708, 0, 0.2673], ["Br", "4i", 0.1689, 0, 0.0374], ["Br", "4i", 0.3603, 0, 0.4595]]}}, "notes_on_the_results": {"notes": ["Through its 6 Br, Np shares corners with 2 Np (Np–Br–Np 180°). That count leaves out Cs.", "The magnetic order is undecided, since the lowest states are too close to rank with confidence.", "The band gap is indirect, from Γ to the zone-boundary point k = (0.5, 0.5, 0). Both edges of the gap belong to the majority spin. The least direct gap within one spin lies at the zone-boundary point k = (0.5, 0.5, 0). r²SCAN puts the filled 5f levels of neptunium too high and the empty ones too low, so the real gap may be much wider than r²SCAN's, as it was by 1.5 to 2 eV in our tests of three dioxides. Here k is in the reciprocal axes of the conventional cell."]}, "run_times": {"relaxation_and_ground_state": ["The learned potential PET-OMat, first guess at the structure, which DFT may not use (12 atoms): 10 s on 4 vCPUs (AMD EPYC).", "r²SCAN+rVV10 single point, 3 runs (12 atoms, 24 k-points, spin-polarised): from 54 s (light settings) to 1.9 min on 4 vCPUs (Intel Xeon), summing to 3.9 min.", "r²SCAN+rVV10 single point, 4 runs (24 atoms, 12 k-points, spin-polarised, light settings): 23 to 74 s each on 16 vCPUs, summing to 3.5 min.", "r²SCAN+rVV10 relaxation, 4 runs (spin-polarised): from 2.0 min (12 atoms, 81 k-points, 2 steps) to 3.9 min (24 atoms, 60 k-points, 2 steps) on 16 vCPUs (Intel Xeon), summing to 11 min.", "r²SCAN+rVV10 single point with band energies, 3 runs (12 atoms, spin-polarised): from 41 s (120 k-points, bands at 64 k-points) to 84 s (120 k-points, bands at 27 k-points) on 16 vCPUs, summing to 3.0 min.", "r²SCAN+rVV10+SOC single point with band energies, 2 runs (12 atoms, 24 k-points): 4.8 min (bands at 15 k-points) and 5.2 min (with a search for the band edges over many further k-points) on 16 vCPUs.", "Together these used 7.7 vCPU-hours."]}}